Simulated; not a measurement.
{"formula": "Cu2GaSnTe4", "space_group": "I-42m", "property": "relaxed structure and formation energy", "method": {"name": "r²SCAN+rVV10", "program": "dft"}, "notes": ["A learned potential took the relaxation's first steps, and DFT finished it. No distortion of lower symmetry was looked for, except any that an order of spins or orbitals brings, so the crystal may be unstable against one.", "The values with spin–orbit coupling rest on a further run, with no atom moved. All the others leave it out.", "The hull is built from a list of measured and predicted phases of these elements, in the same method. Most of those were relaxed by a learned potential and then loosely by DFT, which in a few left the potential's cell as it was.", "In our tests the cohesive energies of 22 transition metals missed by 0.4 eV per atom on average, and a compound carries its elements' errors in proportion.", "The states at the Fermi level are averaged over about 0.1 eV.", "Our list of phases has no other structure of this formula, so none was compared."], "values": {"formation_energy_eV_per_atom": -0.184, "energy_above_hull_meV_per_atom": 75, "cohesive_energy_eV_per_atom": 3.28, "band_gap_eV": 0.0, "states_at_fermi_level_per_eV_per_atom": 0.32, "unenhanced_sommerfeld_coefficient_mJ_per_K2_per_mol_of_atoms": 0.76, "density_g_per_cm3": 5.88, "volume_Å3_per_atom": 29.18, "magnetic_order": "none", "formation_energy_with_spin_orbit_eV_per_atom": -0.175, "band_gap_with_spin_orbit_eV": 0.0, "states_at_fermi_level_with_spin_orbit_per_eV_per_atom": 0.33, "dimensions_of_bonding": 3, "is_polar": false, "nearest_neighbours_Å": {"Cu–Te": 2.57, "Ga–Te": 2.63, "Sn–Te": 2.93}, "neighbours": {"Cu": "4 Te at 2.57 Å [CuTe₄ tetrahedron, angles 105 to 118°]", "Ga": "4 Te at 2.63 Å [GaTe₄ tetrahedron, angles 99 to 115°]", "Sn": "4 Te at 2.93 Å [SnTe₄ tetrahedron]", "Te": "2 Cu at 2.57 Å, 1 Ga at 2.63 Å and 1 Sn at 2.93 Å"}, "lowest_mixture_of_other_formulas": [{"formula": "CuGaTe2", "space_group": "I-42d", "share_of_atoms": 0.5, "formation_energy_eV_per_atom": -0.32, "structure_is_from": "the Materials Project"}, {"formula": "Cu5Sn2Te7", "space_group": "C2", "share_of_atoms": 0.35, "formation_energy_eV_per_atom": -0.16, "structure_is_from": "the Materials Project"}, {"formula": "SnTe", "space_group": "Fm-3m", "share_of_atoms": 0.15, "formation_energy_eV_per_atom": -0.283, "structure_is_from": "the Materials Project"}], "energy_above_that_mixture_meV_per_atom": 75}, "structure": {"cell": {"a": 6.212, "c": 12.099}, "sites": [["Cu", "4d", 0, 0.5, 0.25], ["Ga", "2a", 0, 0, 0], ["Sn", "2b", 0, 0, 0.5], ["Te", "8i", 0.228, 0.228, 0.1409]], "relaxed_in": "r²SCAN+rVV10", "before_relaxation": {"source": "a calculated one from the Alexandria database", "space_group": "I-42m", "cell": {"a": 6.302, "c": 12.305}, "sites": [["Cu", "4d", 0, 0.5, 0.25], ["Ga", "2a", 0, 0, 0], ["Sn", "2b", 0, 0, 0.5], ["Te", "8i", 0.2288, 0.2288, 0.1414]]}}, "notes_on_the_results": {"notes": ["Through its 4 Te, Cu shares corners with 4 Cu (Cu–Te–Cu 117°), 4 Ga and 4 Sn. Through its 4 Te, Ga shares corners with 8 Cu and 4 Sn. Through its 4 Te, Sn shares corners with 8 Cu and 4 Ga.", "The formation energy is relative to fcc Cu, α-Ga, grey Sn and trigonal Te.", "No lower state came from starting with parallel spins."], "on_the_method": {"known_error": "On compounds with a large volume per atom in our tests, it missed measured formation enthalpies by 0.06 eV per atom and volumes by 1.7% on average. Its competing phases and elements may have used any of our builds. Put on one zero, their energies agreed within 0.13 meV per atom in nine of ten, but about one magnetic run in fifty ended in another state."}}, "run_times": {"relaxation_and_ground_state": ["The learned potential PET-MAD, first guess at the structure, which DFT may not use (8 atoms): 9 s on 4 vCPUs (Intel Xeon).", "r²SCAN+rVV10 single point, 5 runs (8 atoms): from 10 s (147 k-points, light settings) to 21 s (392 k-points) on 4 vCPUs (AMD EPYC), summing to 75 s.", "r²SCAN+rVV10 relaxation (8 atoms, 200 k-points, 5 steps): 12 s on 16 vCPUs (AMD EPYC).", "r²SCAN+rVV10 single point with band energies (8 atoms, 200 k-points, bands at 112 k-points): 12 s on 16 vCPUs (AMD EPYC).", "r²SCAN+rVV10 single point with density of states (8 atoms, 75 k-points, 600-point k-mesh for the density of states): 29 s on 4 vCPUs (AMD EPYC).", "r²SCAN+rVV10+SOC single point with density of states (8 atoms, 75 k-points, 600-point k-mesh for the density of states): 22 s on 16 vCPUs (AMD EPYC).", "Together these used 20 vCPU-minutes."]}}